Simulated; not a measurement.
{"formula": "Sr6Al7O16", "space_group": "I-43d", "property": "electric field gradients and quadrupole couplings", "method": {"name": "r²SCAN", "program": "dft", "known_error": "In our tests on 74 crystals, 83 quadrupole couplings of various elements lay typically 10% from the measured ones, and within 25% four times in five, though small ones can be far off."}, "notes": ["The gradients are for atoms at rest. Vzz is the tensor's principal value of largest size. A coupling is the size of eQVzz/h, for the isotope's tabulated quadrupole moment Q (Stone, IAEA, INDC(NDS)-0833, 2021). A site's number counts its element's sites in the structure's order."], "caution": "Some of these results are doubtful; see the notes after them.", "structure": {"cell": {"a": 12.351}, "sites": [["Sr", "24d", 0.1068, 0, 0.25], ["Al", "12a", 0.375, 0, 0.25], ["Al", "16c", 0.2339, 0.2339, 0.2339], ["O", "16c", 0.0646, 0.0646, 0.0646], ["O", "48e", 0.0366, 0.0447, 0.6473]], "relaxed_in": "r²SCAN", "starting_structure": "a guess, made by putting other elements into another crystal's structure, and relaxing or resizing it with learned potentials"}, "values": {"sites": {"Sr": {"Vzz_1e21_V_per_m2": -11.0, "asymmetry": 0.8, "isotope": "87Sr", "quadrupole_coupling_size_MHz": 81.2, "highest_NQR_line_MHz": 12.8}, "Al1": {"Vzz_1e21_V_per_m2": -0.91, "asymmetry": 0.0, "Vzz_axis": "along ⟨100⟩", "isotope": "27Al", "quadrupole_coupling_size_MHz": 3.23, "highest_NQR_line_MHz": 0.97}, "Al2": {"Vzz_1e21_V_per_m2": -2.25, "asymmetry": 0.0, "Vzz_axis": "along ⟨111⟩ (towards a neighbouring O)", "isotope": "27Al", "quadrupole_coupling_size_MHz": 7.97, "highest_NQR_line_MHz": 2.39}, "O1": {"Vzz_1e21_V_per_m2": 0.95, "asymmetry": 0.0, "isotope": "17O", "quadrupole_coupling_size_MHz": 0.585, "highest_NQR_line_MHz": 0.176}, "O2": {"Vzz_1e21_V_per_m2": 3.06, "asymmetry": 0.31, "isotope": "17O", "quadrupole_coupling_size_MHz": 1.9, "highest_NQR_line_MHz": 0.558}}}, "ground_state": {"method": "r²SCAN", "program": "dft", "energy_above_hull_meV_per_atom": 0, "magnetic_order": "none"}, "notes_on_the_results": {"notes": ["By Löwdin's projections, Al1's p orbital along the axis of Vzz holds 0.42 electrons, and the two across it 0.40 each on average; Al2's p orbital along the axis of Vzz holds 0.44 electrons, and the two across it 0.40 each on average. These counts move charge from anions to cations, so they compare only between sites with like neighbours, and to about 0.03 electron. In our tests an imbalance of under 0.2 electron followed the gradient poorly.", "At Sr, O1 and O2, a coarser mesh of k-points may change the gradient by up to a quarter, or by 0.04 × 10²¹ V/m² where it is small.", "The remaining notes are on the crystal's structure and ground state.", "The ground state's Fermi level lies about 0.9 eV above a gap of about 3.8 eV, with 2 electrons between them for every 58 atoms."]}, "run_times": {"this_property": ["r²SCAN single point with electric field gradients, 2 runs (58 atoms): 19 s (4×4×4 k-mesh) and 21 s (5×5×5 k-mesh) on 16 vCPUs (AMD EPYC).", "r²SCAN single point (58 atoms, 5×5×5 k-mesh): 35 s on 16 vCPUs (AMD EPYC).", "Together these used 20 vCPU-minutes."]}}